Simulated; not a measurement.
{"formula": "K2LiAlH6", "space_group": "R-3m", "property": "point defect", "of": {"defect": "Co on Li's site"}, "method": {"name": "r²SCAN supercell at one k-point, searched from several starting structures in PBEsol, corrected for its size, and set against HSE06's band edges", "program": "VASP 6.6.1, with our DFT code for the band edges and the permittivity, and pydefect 0.10.1 for the correction", "known_error": "Twenty-nine levels of Ti to Cu, nearly all in tetrahedral semiconductors, were 0.2 eV from measured ones on average, but both in gaps of over 3.5 eV were 0.8 too high; formation energies were 0.5 eV off for Schottky and Frenkel pairs, nearly all in halides, and a like calculation of neutral oxygen vacancies was 0.8 eV off."}, "notes": ["Charges from +4 to −2 were calculated, in a supercell of 60 atoms whose images lie 9.6 Å apart. There, at one mean-value k-point, away from Γ, VASP relaxed 38 defect structures with PBEsol, and then, with r²SCAN, the best at each charge that the defect held. A relaxation stops, often at its first step in the second functional, once it is predicted to gain under 4 meV more in the first or 8 meV in the second, and that gain is counted. One that runs out of steps may have up to 50 meV left. The size correction (after Kumagai and Oba) uses a static permittivity of 7.5 to 8.3 by axis.", "Only the nearest neighbours are listed, so longer bonds may be left out.", "The remaining notes are on the crystal's structure and ground state.", "The gap in r²SCAN is typically 20 to 30% too narrow, by our tests."], "caution": "Some of these results are doubtful; see the notes after them.", "structure": {"cell": {"a": 5.564, "c": 27.142}, "sites": [["K", "6c", 0, 0, 0.127], ["K", "6c", 0, 0, 0.2863], ["Li", "6c", 0, 0, 0.4075], ["Al", "3a", 0, 0, 0], ["Al", "3b", 0, 0, 0.5], ["H", "18h", 0.1445, 0.8555, 0.4608], ["H", "18h", 0.1512, 0.8488, 0.0372]], "relaxed_in": "r²SCAN", "starting_structure": "a calculated one from the Materials Project"}, "values": {"stable_charges": null, "transition_levels": null, "formation_energy_with_fermi_level_at_valence_band_top_eV": null, "formation_energy_with_fermi_level_in_mid_gap_eV": null}, "ground_state": {"method": "r²SCAN", "program": "our DFT code", "energy_above_hull_meV_per_atom": 0, "magnetic_order": "none"}, "notes_on_the_results": {"notes": ["The band edges are HSE06's, by our DFT code, 3.7 eV apart. Aligned by the mean electrostatic potential, HSE06's valence-band top lies 0.38 eV below r²SCAN's, and its conduction-band bottom 0.06 eV above r²SCAN's, whose gap is 3.25 eV with the supercell's settings. Unless it is said below, a deep level stays put while those edges move, so its depth changes by that edge's shift.", "The defect's levels aren't settled, since at a charge of +4 a run didn't finish or didn't settle.", "The study goes on without counting those runs of the defect, so none of the numbers below is settled. As the Fermi level rises through the gap, the defect's charge goes from +2 to +1, then 0. (+2/+1) lies 2.10 eV above the valence-band top and 1.59 eV below the conduction-band bottom. (+1/0) lies 2.13 eV above the valence-band top and 1.56 eV below the conduction-band bottom.", "At a charge of +2, it has 6 H at 1.55 Å, where Li had 6 H at 2.01 Å. At a charge of +1, with one unpaired electron and 87% of the atoms' spin on one Co, it has 6 H at 1.60 to 2.03 Å, where Li had 6 H at 2.01 Å. At a charge of 0, with two unpaired electrons and 94% of the atoms' spin on one Co, it has 6 H at 1.77 to 1.96 Å, where Li had 6 H at 2.01 Å.", "Formation energy, not settled: 2.30 eV with the Fermi level in mid-gap (−1.39 eV at the valence-band top and 2.84 eV at the conduction-band bottom), with chemical potentials, counted from the elements at 0 K, of −1.70 eV for Co and −0.41 eV for Li, in equilibrium with solid LiH from the Materials Project, solid K₂Al₃ (structure by analogy), solid KH from the Materials Project and solid KCo₂Al₉ (structure by analogy). By these energies the crystal can't form from H₂ at 1000 K and 1 bar (−0.71 eV for H), so the growth that needs the least of that gas is taken, whether or not it is the best. Where the energy is below zero, the defect would form until it had moved the Fermi level.", "At a charge of +1 the defect can capture a hole from the valence-band top, which frees 2.10 eV. Its luminescence isn't settled, since its levels aren't, so these numbers are only for information. The atoms then move, by 1.8 amu^½ Å in mass-weighted distance, and give 1.64 eV to phonons, so the emission peaks at 0.46 eV. Of that relaxation, 0.53 eV is the correction for the cell's size, mostly for the ions' polarisation beyond it. The motion and its forces are only those within the cell. By the forces that set off that motion, the phonons' mean energy is 119 meV, and so the Huang–Rhys factor is 14. That makes the band 1.04 eV wide at half its height in the cold, and 1.05 eV at 300 K. The two states' parabolas cross 0.03 eV up, which is the classical barrier to capture without light. Any error in HSE06's gap passes into these energies.", "At a charge of +4 at least one starting structure didn't settle, or rearranged the whole cell, and is left out. Where Co has a partly filled d or f shell, its levels are less sure, since r²SCAN misplaces such a shell."]}, "run_times": {"this_property": ["Our DFT code, r²SCAN single point (20 atoms, 32 k-points): 5 s on 4 vCPUs (AMD EPYC).", "Our DFT code, HSE06 single point with band energies (20 atoms, 25 k-points, bands at 1 k-point): 47 s on 16 vCPUs (AMD EPYC).", "Our DFT code, r²SCAN single point with band energies (20 atoms, 108 k-points, bands at 4 k-points): 7 s on 4 vCPUs (AMD EPYC).", "Our DFT code, r²SCAN DFPT Γ-point phonons, permittivity and Born charges with their ground state (20 atoms, 32 k-points, further k-points of its own for the field's response): 18 s on 16 vCPUs (AMD EPYC).", "pydefect, finite-size charge corrections, 40 runs: 2 to 3 s each on 4 vCPUs, summing to 99 s.", "Its runs, timed or not, include those on the perfect crystal, and any on an element, but not those behind its hull of competing phases."]}}